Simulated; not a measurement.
{"formula": "Rb3Sr2US6", "space_group": "C2/m", "property": "refractive index and optical absorption", "method": {"name": "r²SCAN+rVV10 by independent particles, moved to HSE06's gap, without excitons, local fields, phonons or spin–orbit coupling", "program": "dft", "known_error": "We have no test on magnets, and in our tests on 54 other crystals with direct gaps over 1.2 eV, it missed the refractive index measured below the gap by 3% on average."}, "notes": ["In a magnet one shift for all transitions is crude, and those within an ion's own shell, which colour many such crystals, are missing. With uranium, spin–orbit coupling could lower the edge by anything from almost nothing to about 1.2 eV, and no value from this spectrum is corrected for that. If p, d or f levels of uranium form a band edge, spin–orbit coupling mixes them, which can brighten a weak or forbidden transition, though not one that parity forbids. r²SCAN+rVV10 misplaces the f levels of uranium, so the transitions from or to them are unreliable.", "Spin–orbit coupling, which is left out, splits a partly filled f shell, and may change the gap and this spectrum markedly.", "The onsets share the error of HSE06's gap. We have no test on such magnets, and in our tests on four magnetic dioxides of actinides HSE06 missed the measured gap by 0.3 eV on average.", "Coordinates of k are in the reciprocal axes of the conventional cell.", "The remaining notes are on the crystal's structure and ground state.", "A partly filled 5f shell has several states in r²SCAN, and a calculation can end in one that is up to 0.1 eV per atom above the lowest, with another gap and another ranking of the magnetic orders.", "The ground state's moments on uranium are the spins alone, without the orbital moments that spin–orbit coupling brings. The real moments on uranium, and their order, may be quite different, or they may vanish.", "r²SCAN puts the filled 5f levels of uranium too high and the empty ones too low, so the real gap may be much wider than r²SCAN's.", "With spin–orbit coupling a gap in r²SCAN+rVV10 is usually too narrow, so it needn't be nearer the real one than the gap without.", "r²SCAN+rVV10 can choose the wrong magnetic order, or give one to a crystal that really has none."], "caution": "The crystal's structure or ground state is in some doubt; see the notes after the results.", "structure": {"cell": {"a": 7.342, "b": 12.692, "c": 7.947, "beta": 107.93}, "sites": [["Rb", "2a", 0, 0, 0], ["Rb", "4g", 0, 0.326, 0], ["Sr", "4h", 0, 0.166, 0.5], ["U", "2d", 0, 0.5, 0.5], ["S", "4i", 0.2692, 0, 0.7002], ["S", "8j", 0.2157, 0.3502, 0.698]], "relaxed_in": "r²SCAN+rVV10", "starting_structure": "a calculated one from the Alexandria database"}, "values": {"refractive_index_at_long_wavelengths": 2.03, "electronic_permittivity": 4.12, "refractive_index_at_589_nm": 2.11, "refractive_index_at_589_nm_by_polarisation": {"perpendicular to the ab plane": 2.07, "along b": 2.13, "along a": 2.13}, "birefringence_at_long_wavelengths": 0.047, "birefringence_at_589_nm": 0.06, "abbe_number": 16, "onset_of_direct_absorption_at_1_per_μm_eV": 3.52, "onset_above_band_gap_eV": 0.7, "onset_of_direct_absorption_at_10_per_μm_eV": 3.84, "direct_absorption_at_589_nm_per_μm": 0, "efficiency_of_an_ideal_solar_cell_0.5_μm_thick_by_direct_absorption_percent": 1.6}, "ground_state": {"method": "r²SCAN+rVV10", "program": "dft", "energy_above_hull_meV_per_atom": 0, "magnetic_order": "ferromagnetic", "kind_of_order_is_decided_in_this_method": false}, "notes_on_the_results": {"notes": ["Every transition is moved up by 1.43 eV, which makes the least direct gap 2.89 eV, as in HSE06. The band gap in HSE06 is 2.82 eV, and without phonons nothing is absorbed between the two.", "The transition across r²SCAN+rVV10's least direct gap, at the zone-boundary point k = (0, 0, 0.5), is forbidden or nearly so: its Kane energy 2|p|²/m is under 0.01 eV. The first transition at that point whose mean Kane energy is 1 eV or more lies 2.50 eV higher.", "Direct absorption that is under 1 per μm, but can still matter in a thick piece, begins at the least direct gap of 2.89 eV.", "The polarisations' onsets lie close together: their spread, from where one reaches 1 per μm to where all do, is 0.02 eV.", "Up to 10 eV, the mean ε₂, smoothed by 0.1 eV, has peaks of 3.0 at 4.2 eV, 4.1 at 5.5 eV and 4.5 at 6.5 eV.", "Sunlight (AM1.5G) offers 3.0 mA/cm² above the band gap of 2.82 eV, of which a film 500 nm thick on a mirror, with no reflection at its front, absorbs 0.7 by direct transitions. With only the radiative loss of a perfect absorber with that gap, a film's efficiency would be 1.6%.", "The remaining notes are on the crystal's structure and ground state.", "The magnetic order is undecided, since the lowest states are too close to rank with confidence. The spins lie 7.3 Å or more apart and hardly couple, so they would be paramagnetic at all but the lowest temperatures."]}, "run_times": {"this_property": ["HSE06 single point with band energies, 2 runs (12 atoms, 3×3×3 k-mesh, bands at 5 k-points, spin-polarised): 3.5 to 4.3 min each on 16 vCPUs (AMD EPYC).", "PBEsol+U single point, 2 runs (12 atoms, 8 k-points, spin-polarised): 10 to 11 s each on 4 vCPUs (AMD EPYC).", "PBEsol+U search for the lowest filling of the orbitals (12 atoms, 8 k-points, spin-polarised, light settings): 61 s on 4 vCPUs (AMD EPYC).", "r²SCAN+rVV10 single point with independent-particle optics, 2 runs (12 atoms, 144 k-points, spin-polarised): 55 s (1 k-point for the optics, 42 empty bands) and 8.7 min (85 empty bands, k·p interpolation between the k-points) on 16 vCPUs (AMD EPYC).", "Together these used 4.7 vCPU-hours."]}}